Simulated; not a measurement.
{"formula": "Sb8Se3S9", "space_group": "P-1", "property": "point defect", "of": {"defect": "F on Se's site", "site": ["Se", "2i", 0.2711, 0.3048, 0.2863]}, "method": {"name": "HSE06 supercell at one k-point, with the atoms held where r²SCAN+rVV10 left them after a search in PBEsol, and corrected for its size", "program": "VASP 6.6.1, with our DFT code for the band gap and the permittivities, and pydefect 0.10.1 for the correction", "known_error": "Twenty donors' levels were 0.13 eV from measured ones on average, but the eight deeper than 0.1 eV were 0.3 off and the worst 1.2."}, "notes": ["Only the nearest neighbours are listed, so longer bonds may be left out.", "The remaining notes are on the crystal's structure and ground state.", "The gap in r²SCAN+rVV10 is typically 20 to 30% too narrow, by our tests."], "caution": "Some of these results are doubtful; see the notes after them.", "values": {"host_band_gap_eV": 1.68, "stable_charges": [1, -1], "transition_levels": [{"charges": "+1/-1", "above_valence_band_eV": 1.3, "below_conduction_band_eV": 0.38}]}, "structure": {"cell": {"a": 7.746, "b": 11.295, "c": 12.222, "alpha": 90.31, "beta": 108.35, "gamma": 90}, "sites": [["Sb", "2i", 0.0511, 0.4671, 0.3536], ["Sb", "2i", 0.113, 0.3342, 0.9701], ["Sb", "2i", 0.1396, 0.8228, 0.5312], ["Sb", "2i", 0.2049, 0.96, 0.1508], ["Sb", "2i", 0.3083, 0.0334, 0.8532], ["Sb", "2i", 0.3606, 0.168, 0.473], ["Sb", "2i", 0.3928, 0.6721, 0.0293], ["Sb", "2i", 0.4448, 0.5336, 0.6462], ["Se", "2i", 0.0186, 0.1958, 0.7832], ["Se", "2i", 0.0961, 0.8691, 0.944], ["Se", "2i", 0.2711, 0.3048, 0.2863], ["S", "2i", 0.0633, 0.0613, 0.3783], ["S", "2i", 0.1461, 0.3757, 0.5458], ["S", "2i", 0.187, 0.5591, 0.1204], ["S", "2i", 0.2284, 0.6893, 0.7044], ["S", "2i", 0.3143, 0.4431, 0.8739], ["S", "2i", 0.3492, 0.6203, 0.4515], ["S", "2i", 0.3983, 0.1231, 0.0468], ["S", "2i", 0.4345, 0.9414, 0.6212], ["S", "2i", 0.4776, 0.8063, 0.2051]], "relaxed_in": "r²SCAN+rVV10", "starting_structure": "an ordered model of a disordered alloy, made by putting other elements into a structure from the Materials Project or the Crystallography Open Database and relaxing it with the learned potential PET-OMat"}, "ground_state": {"method": "r²SCAN+rVV10", "program": "our DFT code", "energy_above_hull_meV_per_atom": 4, "magnetic_order": "none"}, "notes_on_the_results": {"notes": ["Charges from +1 to −1 were calculated, in a supercell of 80 atoms whose images lie 12.2 Å apart. There, at one mean-value k-point, away from Γ, VASP relaxed eleven defect structures with PBEsol, and then, with r²SCAN+rVV10, the best at each charge that the defect held. A relaxation stops, often at its first step in the second functional, once it is predicted to gain under 4 meV more in the first or 8 meV in the second, and that gain is counted. One that runs out of steps may have up to 50 meV left. The size correction (after Kumagai and Oba) uses a static permittivity of 12 to 106 by axis. Of three sites it is on the one that is lowest at a charge of +1, by 0.02 and 0.08 eV in PBEsol. Its other charges were started only there, and on another site its levels may differ.", "VASP then ran HSE06 on three of the defect's structures and on the perfect cell, with the atoms held. Those are the states that were stable in r²SCAN or might become so, and the hybrid hasn't tested any other charge. The valence-band top is the perfect cell's highest level, moved by r²SCAN's step from its k-point to the true top, and the gap of 1.7 eV is HSE06's by our DFT code. These values leave out spin–orbit coupling, which narrows the ground state's gap by 0.04 eV.", "As the Fermi level rises through the gap, the defect's charge goes from +1 to −1. (+1/−1) lies 1.30 eV above the valence-band top and 0.38 eV below the conduction-band bottom. It takes more than one electron at once (negative U), and there the charge 0 lies 0.38 eV higher by a hydrogen-like estimate.", "Counting from the valence-band top, the study from r²SCAN+rVV10's energies, in the same gap, has (+1/−1) at 1.27 eV.", "At a charge of +1, it has 3 Sb at 2.06 to 2.86 Å, where Se had 3 Sb at 2.67 to 2.79 Å, and lies 0.7 Å off the site. At a charge of −1, it has 2 Sb at 2.01 to 2.81 Å, where Se had 3 Sb at 2.67 to 2.79 Å (of which 1 Sb is now 3.51 Å away), and lies 0.7 Å off the site, and 2 Sb atoms have moved 0.8 to 0.9 Å off their sites."]}, "run_times": {"this_property": ["Our DFT code, r²SCAN single point, 2 runs (40 atoms): 12 s (12 k-points) and 31 s (45 k-points) on 16 vCPUs (AMD EPYC).", "Our DFT code, r²SCAN single point with band energies, 6 runs (40 atoms): from 18 s (12 k-points, bands at 15 k-points) to 62 s (12 k-points, bands at 69 k-points) on 16 vCPUs (AMD EPYC), summing to 3.8 min.", "Our DFT code, HSE06 single point with band energies (40 atoms, 6 k-points, bands at 5 k-points): 7.8 min on 32 vCPUs (AMD EPYC).", "Our DFT code, r²SCAN DFPT Γ-point phonons, permittivity and Born charges with their ground state (40 atoms, 24 k-points, further k-points of its own for the field's response): 13 min on 16 vCPUs (AMD EPYC).", "Our DFT code, r²SCAN DFPT Γ-point phonons with their ground state (40 atoms, 90 k-points): 33 min on 16 vCPUs (AMD EPYC).", "pydefect, finite-size charge corrections, 12 runs: 2 to 5 s each on 4 vCPUs, summing to 41 s.", "Its runs, timed or not, include those on the perfect crystal, and the semilocal search for the defect's structures."]}}